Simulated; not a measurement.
{"formula": "Ti3Mn8Ga", "space_group": "Cm", "property": "magnetic moments under pressure", "method": {"name": "r²SCAN, from cells of slightly less and more volume with the shape and atoms relaxed, at 0 K", "program": "dft", "known_error": "In our tests of r²SCAN on three strongly magnetic metals, the net moment's fall with pressure was within 12% of the measured one in two of them, but three times too small in YFe₂, and in 29 crystals whose d ln m/d ln V was 1 or more, another meta-GGA found no magnetic order in half, and typically differed by a factor of two in the rest."}, "notes": ["r²SCAN can give V, Cr or Mn moments that are too large, or that the real metal lacks, and may then make it far too soft. In one test, on ten metals in which a third or more of the atoms were of those elements and had at least 1 μB, three bulk moduli were 24 to 43% below the measured ones, and the rest within 18%.", "The remaining notes are on the crystal's structure and ground state.", "r²SCAN can give a metal moments that are too large, or that the real one lacks, and can choose the wrong order."], "structure": {"cell": {"a": 8.49, "b": 5.06, "c": 7.862, "beta": 90.36}, "sites": [["Ti", "2a", 0, 0, 0], ["Ti", "2a", 0.0047, 0, 0.6445], ["Ti", "2a", 0.3145, 0, 0.1488], ["Mn", "2a", 0.484, 0, 0.8238], ["Mn", "2a", 0.6551, 0, 0.0722], ["Mn", "2a", 0.6627, 0, 0.5739], ["Mn", "2a", 0.8356, 0, 0.3185], ["Mn", "4b", 0.0742, 0.2441, 0.3251], ["Mn", "4b", 0.2466, 0.2457, 0.8279], ["Ga", "2a", 0.3235, 0, 0.5114]], "relaxed_in": "r²SCAN", "starting_structure": "a calculated one, made by putting other elements into a structure from the Materials Project or the Crystallography Open Database and relaxing it with the learned potential PET-OMat"}, "values": {"log_moment_slope_with_log_volume": 1.96, "hydrostatic_bulk_modulus_GPa": 70.9}, "ground_state": {"method": "r²SCAN", "program": "dft", "energy_above_hull_meV_per_atom": 50, "magnetic_order": "antiferromagnetic"}, "notes_on_the_results": {"notes": ["With 2% less and more volume (steps of 0.02 in ln V), and the shape and atoms relaxed, in the same magnetic order, the pressure changes by +1.48 and −1.36 GPa, which is a bulk modulus of 70.9 GPa. Each 1% of volume changes a by 0.36%, b by 0.37% and c by 0.27%, and the angles too.", "The integral of the spin density's size, which is 2.24 μB per atom, changes by −4.03% when squeezed and by +3.81% when stretched, so d ln m/d ln V is 1.96.", "The remaining notes are on the crystal's structure and ground state.", "The crystal's relaxation began in space group P3m1 with 12 atoms in the primitive cell, and didn't keep that symmetry."]}, "run_times": {"this_property": ["r²SCAN relaxation in a fixed cell, 7 runs (24 atoms, 280 k-points, spin-polarised): from 1.9 min (2 steps) to 3.9 min (6 steps) on 16 vCPUs (AMD EPYC), summing to 21 min."]}}